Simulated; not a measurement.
{"formula": "VCrB3", "space_group": "Cmcm", "property": "electric field gradients and quadrupole couplings", "method": {"name": "r²SCAN", "program": "dft", "known_error": "In our tests on 74 crystals, none a known magnet or with a U, 83 quadrupole couplings lay typically 10% from the measured ones, but small ones can be far off, and in four salts with nearly degenerate d orbitals Fe's Mössbauer splittings were mostly 1.6 to 3 times too large."}, "notes": ["The gradients are for atoms at rest. Vzz is the tensor's principal value of largest size. A coupling is the size of eQVzz/h, for the isotope's tabulated quadrupole moment Q (Stone, IAEA, INDC(NDS)-0833, 2021). A site's number counts its element's sites in the structure's order.", "The gradients are those of the magnetic state, whose order, uneven filling of the orbitals or slight distortion can give a site a gradient or an asymmetry that the structure's symmetry forbids. Where it makes a site's atoms differ, the largest is given. An NQR line leaves out the hyperfine field of that order, which would split it.", "The remaining notes are on the crystal's structure and ground state.", "r²SCAN puts the magnetic metals Cr, Fe and Co too low in energy beside many of their compounds, so one that has been made can seem unstable, most of all where that element is among its competing phases.", "r²SCAN can give a metal moments that are too large, or that the real one lacks, and can choose the wrong order."], "caution": "Some of these results are doubtful; see the notes after them.", "structure": {"cell": {"a": 3.053, "b": 18.215, "c": 2.952}, "sites": [["V", "4c", 0, 0.2045, 0.25], ["Cr", "4c", 0, 0.9283, 0.25], ["B", "4c", 0, 0.3311, 0.25], ["B", "4c", 0, 0.5235, 0.25], ["B", "4c", 0, 0.617, 0.25]], "relaxed_in": "r²SCAN", "starting_structure": "a calculated one from the Alexandria database"}, "values": {"sites": {"V": {"Vzz_1e21_V_per_m2": 1.19, "asymmetry": 0.18, "isotope": "51V", "quadrupole_coupling_size_MHz": 1.5, "highest_NQR_line_MHz": 0.32}, "Cr": {"Vzz_1e21_V_per_m2": 0.88, "asymmetry": 0.5, "isotope": "53Cr", "quadrupole_coupling_size_MHz": 3.19, "highest_NQR_line_MHz": 1.66}, "B1": {"Vzz_1e21_V_per_m2": -0.19, "asymmetry": 0.27, "Vzz_axis": "along c", "isotope": "11B", "quadrupole_coupling_size_MHz": 0.185, "highest_NQR_line_MHz": 0.093}, "B2": {"Vzz_1e21_V_per_m2": 0.6, "asymmetry": 0.06, "Vzz_axis": "along a", "isotope": "11B", "quadrupole_coupling_size_MHz": 0.586, "highest_NQR_line_MHz": 0.293}, "B3": {"Vzz_1e21_V_per_m2": -0.42, "asymmetry": 0.01, "Vzz_axis": "along b (towards a neighbouring B)", "isotope": "11B", "quadrupole_coupling_size_MHz": 0.41, "highest_NQR_line_MHz": 0.205}}}, "ground_state": {"method": "r²SCAN", "program": "dft", "energy_above_hull_meV_per_atom": 61, "magnetic_order": "antiferromagnetic"}, "notes_on_the_results": {"notes": ["By Löwdin's projections, B1's p orbital along the axis of Vzz holds 0.87 electrons, and the two across it 0.93 each on average; B2's p orbital along the axis of Vzz holds 0.88 electrons, and the two across it 0.88 each on average; B3's p orbital along the axis of Vzz holds 0.89 electrons, and the two across it 0.88 each on average. These counts move charge from anions to cations, so they compare only between sites with like neighbours, and to about 0.03 electron. In our tests an imbalance of under 0.2 electron followed the gradient poorly.", "At V and Cr, a coarser mesh of k-points may change the gradient by up to a quarter, or by 0.04 × 10²¹ V/m² where it is small.", "The remaining notes are on the crystal's structure and ground state.", "The crystal lies 61 meV per atom above another structure of this formula, one from Alexandria in space group Cmcm too but with its atoms arranged differently."]}, "run_times": {"this_property": ["r²SCAN single point with electric field gradients, 2 runs (20 atoms, spin-polarised): 66 s (640 k-points) and 2.1 min (1,152 k-points) on 16 vCPUs.", "r²SCAN single point (20 atoms, 960 k-points, spin-polarised): 2.2 min on 16 vCPUs (AMD EPYC).", "Together these used 87 vCPU-minutes."]}}